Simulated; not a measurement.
{"formula": "Ho2CuGe4O12", "space_group": "P-1", "property": "lattice thermal conductivity", "of": {"temperature_K": 300}, "method": {"name": "the phonons' Boltzmann equation with three-phonon, four-phonon and isotope scattering but none by spins, and wave-like tunnelling between branches, on forces from r²SCAN", "program": "Our DFT code, phono3py 4.13 and FourPhonon 1.3, with our own scripts for the force constants", "known_error": "In our test of r²SCAN near 300 K on 44 crystals that are bonded in three dimensions, it lay typically 13% above single crystals' measured values and 50% above polycrystals', and one in ten was off by a factor of 2. None of those was a metal or a magnet, or held hydrogen."}, "notes": ["The conductivity is a mean over directions, for the perfect lattice as it is at 0 K, whether or not that survives to this temperature.", "The force constants were fitted to the forces in 142 randomly displaced supercells, with Born charges found by perturbation theory in our DFT code with PBEsol+U, on the crystal as relaxed in that, with a U of 7 eV on Cu.", "The forces are those of the ferromagnetic state that was calculated, at 0 K. Heat that the spins carry is left out, and so is their scattering of phonons. That scattering would lower the lattice's part, above all where the spins are disordered. In our test at 300 K, MnF₂, MnO and MnTe, and NiO and Fe₂O₃ with a U, came out at 0.7 to 1.4 times their measured conductivities, but Cr₂O₃ at 3.4 times.", "The strongest bonds set the cubic forces' share, which says little of a loosely held atom.", "The carriers' medians are weighted by the heat that each mode carries, and that of the free path needn't be the product of the other two. These medians follow whichever modes still carry the heat, so more scattering can raise them.", "Branches are counted from the lowest at each wavevector.", "The phonons' mesh has 315 wavevectors, and a listed mode's share of the heat is that of all its equivalent wavevectors together. The modes nearest Γ also stand for the longer waves that the mesh misses, so their shares, and those of the lowest frequencies, depend on the mesh. The four-phonon rates are sampled at random, so the lifetime and share of a mode that is scattered mostly that way can be far off.", "Tunnelling between branches is in the conductivity, and is left out of the shares of the heat and of the medians.", "The 4f levels of Ho, which scatter phonons and hold heat in a real crystal, are left out.", "An element's sites are numbered in the order in which the structure lists them.", "The heat capacity and the diffusivity too are the vibrations' alone.", "Wavevectors q are in the reciprocal axes of the conventional cell.", "Our tests of these vibrations against measurement had no crystal with a partly filled 4f shell in the core.", "The remaining notes are on the crystal's structure and ground state.", "Ho is calculated as trivalent, with its 4f electrons held in the core, so their moment and levels are left out. Its PAW file is pslibrary's, regenerated with an added f projector that was set by agreement with VASP.", "r²SCAN can choose the wrong magnetic order, or give one to a crystal that really has none."], "caution": "The crystal's structure or ground state is in some doubt; see the notes after the results.", "structure": {"cell": {"a": 4.922, "b": 7.168, "c": 7.874, "alpha": 66.52, "beta": 87.27, "gamma": 77.44}, "sites": [["Ho", "2i", 0.0471, 0.7687, 0.453], ["Cu", "1a", 0, 0, 0], ["Ge", "2i", 0.42, 0.3823, 0.7941], ["Ge", "2i", 0.4611, 0.1654, 0.2238], ["O", "2i", 0.2174, 0.4229, 0.6042], ["O", "2i", 0.2268, 0.065, 0.3895], ["O", "2i", 0.2479, 0.0093, 0.7969], ["O", "2i", 0.2525, 0.7735, 0.1931], ["O", "2i", 0.2669, 0.3038, 0.0103], ["O", "2i", 0.4111, 0.6565, 0.7129]], "relaxed_in": "r²SCAN", "starting_structure": "a measured one from the Crystallography Open Database"}, "values": {"conductivity_W_per_m_K": 4.0, "conductivity_by_axis_W_per_m_K": {"a": 3.9, "b": 4.0, "c": 3.8}, "principal_conductivities_W_per_m_K": [3.4, 4.2, 4.5], "isotopically_pure_conductivity_W_per_m_K": 4.0, "conductivity_in_100_nm_grains_W_per_m_K": 2.9, "conductivity_by_axis_within_one_100_nm_grain_W_per_m_K": {"a": 2.8, "b": 2.9, "c": 2.7}, "frequency_below_which_heat_is_carried_in_100_nm_grains_cm-1": {"50%": 65, "90%": 244}, "percent_of_heat_by_the_lowest_three_branches_in_100_nm_grains": 64, "lattice_thermal_diffusivity_mm2_per_s": 1.7, "isochoric_heat_capacity_MJ_per_m3_K": 2.34, "heat_carriers": {"median_free_path_nm": 28, "median_speed_km_per_s": 2.6, "median_lifetime_ps": 10, "percent_of_heat_capacity_that_carries_half_the_heat": 0.84}, "frequency_below_which_heat_is_carried_cm-1": {"50%": 53, "90%": 187}, "percent_of_heat_by_frequency_cm-1": {"0 to 50": 48, "50 to 100": 30, "100 to 150": 8, "150 to 200": 4, "200 to 250": 3, "250 to 300": 3, "over 300": 4}, "percent_of_heat_by_branch": {"1": 24, "2": 31, "3": 18, "4": 2, "5": 2, "6": 2, "7 to 57": 20}, "modes_that_carry_the_most_heat": [{"branch": 3, "at": "q = (0, 1/7, 0)", "equivalent_wavevectors": 2, "frequency_cm-1": 44, "speed_km_per_s": 5.8, "lifetime_ps": 22, "percent_of_heat": 3.5}, {"branch": 3, "at": "q = (1/9, 0, 0)", "equivalent_wavevectors": 2, "frequency_cm-1": 40, "speed_km_per_s": 5.2, "lifetime_ps": 23, "percent_of_heat": 3.0}, {"branch": 2, "at": "q = (1/9, 0, 0)", "equivalent_wavevectors": 2, "frequency_cm-1": 25, "speed_km_per_s": 3.2, "lifetime_ps": 57, "percent_of_heat": 2.9}, {"branch": 2, "at": "q = (0, 0, 1/5)", "equivalent_wavevectors": 2, "frequency_cm-1": 29, "speed_km_per_s": 3.0, "lifetime_ps": 52, "percent_of_heat": 2.8}, {"branch": 3, "at": "q = (0, 1/7, 1/5)", "equivalent_wavevectors": 2, "frequency_cm-1": 45, "speed_km_per_s": 5.1, "lifetime_ps": 16, "percent_of_heat": 2.4}, {"branch": 2, "at": "q = (0, 1/7, 0)", "equivalent_wavevectors": 2, "frequency_cm-1": 25, "speed_km_per_s": 3.3, "lifetime_ps": 38, "percent_of_heat": 1.9}, {"branch": 2, "at": "q = (0, 1/7, 1/5)", "equivalent_wavevectors": 2, "frequency_cm-1": 30, "speed_km_per_s": 3.4, "lifetime_ps": 29, "percent_of_heat": 1.9}, {"branch": 1, "at": "q = (1/9, 1/7, 0)", "equivalent_wavevectors": 2, "frequency_cm-1": 25, "speed_km_per_s": 2.6, "lifetime_ps": 52, "percent_of_heat": 1.7}], "heat_capacity_weighted_anharmonic_linewidth_percent_of_frequency": 2.0, "cubic_forces_at_classical_thermal_displacements_percent_of_harmonic": 15, "four_phonon_percent_of_heat_carrying_phonons_scattering": 15, "tunnelling_percent_of_conductivity": 9}, "ground_state": {"method": "r²SCAN", "program": "our DFT code", "energy_above_hull_meV_per_atom": 27, "magnetic_order_without_4f_moments": "ferromagnetic", "kind_of_order_is_decided_in_this_method": false}, "notes_on_the_results": {"notes": ["The direction of the lowest principal value lies 45° from c.", "The conductivity would be 19% higher without four-phonon scattering, and unchanged in the relaxation-time approximation.", "Our own correction for the longest sound waves, which phono3py's mesh samples poorly, gives 15% of the conductivity.", "The grains' walls are taken to scatter every phonon. The conductivity in grains includes 0.36 W/(m K) of tunnelling, which was calculated again with the walls' scattering added to the modes' widths. The values by axis within one grain include tunnelling.", "Tunnelling isn't calculated again for the mean values without four-phonon scattering and with one isotope of each element, but is held at 0.36 W/(m K).", "By the fitted force constants, the lowest optical mode at Γ is 77 cm⁻¹, with 46% of its kinetic energy on Ho, 33% on Ge (20% on Ge1 and 13% on Ge2) and 21% on O; and the lowest mode of the waves that double the cell, at q = (0, 1/2, 0), is 43 cm⁻¹, with 41% of its kinetic energy on Ho, 28% on Ge (15% on Ge2 and 13% on Ge1), 21% on O and 10% on Cu. A mode can be low because its atoms are heavy, so these shares needn't show which atom is held most loosely.", "A separate calculation of its harmonic spectrum, by frozen waves, found no imaginary mode at its own wavevectors.", "The remaining notes are on the crystal's structure and ground state.", "The magnetic order is undecided, since the lowest states are too close to rank with confidence.", "The gap depends on the order: in r²SCAN and on the same k-points, another state, with opposed spins and no net moment, has a gap that is 0.08 eV wider.", "Without a U, the gap in r²SCAN of a compound with moments on an open d shell can be several times too narrow."]}, "run_times": {"this_property": ["Drawing of randomly displaced supercells: 3 s on 4 vCPUs (AMD EPYC).", "Our DFT code, r²SCAN single point, 146 runs (spin-polarised): from 17 s (57 atoms, 2×2×2 k-mesh) to 2.0 min (95 atoms, 18 k-points) on 16 vCPUs (AMD EPYC), summing to 1.7 h.", "Our DFT code, PBEsol+U single point, 4 runs (19 atoms, spin-polarised): from 15 s (24 k-points, light settings) to 34 s (45 k-points) on 4 vCPUs (AMD EPYC), summing to 94 s.", "Our DFT code, PBEsol+U single point (19 atoms, 160 k-points, spin-polarised): 38 s on 16 vCPUs (AMD EPYC).", "Our DFT code, PBEsol+U search for the lowest filling of the orbitals, 2 runs (19 atoms, 12 k-points, spin-polarised, light settings): 12 s each on 4 vCPUs (AMD EPYC).", "Our DFT code, PBEsol+U relaxation (19 atoms, 45 k-points, spin-polarised, 9 steps): 1.7 min on 16 vCPUs (AMD EPYC).", "Our DFT code, PBEsol+U single point with band energies, 3 runs (19 atoms, 160 k-points, spin-polarised): from 43 s (bands at 15 k-points) to 53 s (bands at 66 k-points) on 16 vCPUs (AMD EPYC), summing to 2.5 min.", "Our DFT code, PBEsol+U DFPT permittivity and Born charges with their ground state (19 atoms, 72 k-points, 288-point k-mesh for the field's response in a reduced basis, spin-polarised): 4.5 min on 32 vCPUs (AMD EPYC).", "phono3py and FourPhonon, phonon Boltzmann transport with three-phonon scattering and randomly sampled four-phonon processes, after a fit of force constants to given forces (19 atoms, 315 three-phonon q-points): 12 min on 16 vCPUs (AMD EPYC).", "Together these used 34 vCPU-hours."]}}